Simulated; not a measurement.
{"material": "TaV₂ on ZnO(10-10)", "family": "contacts to zinc oxide and gallium oxide", "design": {"semiconductor": "ZnO", "face": "(10-10)", "contact": "TaV2"}, "name": "TaV₂ on ZnO(10-10)", "semiconductor": "ZnO", "semiconductor_face": "(10-10)", "contact": "TaV2", "contact_structure": "relaxed from COD 1527465", "contact_space_group": "Fd-3m", "spin": "none, so any magnetic order is left out", "terminating_element": null, "segregated_element": null, "method": "Periodic cells of alternating semiconductor and contact, each with two interfaces and its own orientation of the contact, which takes the strain. The learned potential PET-MAD chose each cell's endings and arrangement. Our DFT code then relaxed all but the semiconductor's middle in r²SCAN (PAW, 480 eV). A barrier joins r²SCAN's Fermi level to the bulk's HSE06 band edges through the electrostatic potential in that middle, with spin–orbit coupling in the valence edge. It and the interface energy are means of the cell's two interfaces. The interface energy is against the bulk semiconductor and the strained contact, whose strain energy is the learned potential's, at the chemical potentials given, which are in the middle of any range that is left free, and against the pure element for any added atoms. That with no reservoir has each cell at the potentials that favour it least, of those that the two crystals allow. A relaxation has settled once its forces are under 0.12 eV/Å and the next step promises under 0.03 eV, or once they are under 0.35 eV/Å and two steps have gained under 0.03 eV.", "check_against_measurements": {"summary": "This method failed its comparison with measurements on such contacts. Against published electron barriers of 28 contacts on ZnO and β-Ga₂O₃, it was 0.57 eV off (root mean square), and 0.28 eV too low on average. The difference between two contacts was 0.75 eV off, which is worse than the 0.25 eV of predicting none, as it makes barriers vary with the metal far more than measured ones do. Compounds and interface energies are unchecked. That comparison came before the search was made to favour stoichiometric faces, and a rerun of most of its cases was still worse than predicting none. The calculated gaps of ZnO and β-Ga₂O₃ are only 2.50 and 4.19 eV, against a measured 3.35 (as quoted in Allen's thesis, University of Canterbury, 2008) and 4.88 (as quoted by Mock et al., Physical Review B 96, 245205, 2017), so hole barriers are probably too low. So these values are this method's, and aren't known to be a real contact's.", "properties": {}}, "notes": ["every interface is clean and at 0 K; the search lets the outer 3 to 4 Å of each crystal mix, which for a reactive metal can take up most or all of the contact, as that may be only 11 Å thick", "the search is short and can miss the lowest arrangement, and the barriers have no image lowering or band bending", "the k-mesh is shifted to leave out the zone's centre, so states at a band's very edge aren't sampled; a negative barrier means that the Fermi level lies in the band, and its size is rough", "VASP supplied the band edges' small steps from the k-mesh to the true extrema, and the spin–orbit shift", "in choosing the cells, any more or less O than a stoichiometric face has was priced at whichever end of the semiconductor's range of chemical potentials favours it least"], "caution": "Some of these results are doubtful; see the notes after them.", "electron_barrier_eV": -0.19, "hole_barrier_eV": 2.69, "hse06_band_gap_eV": 2.5, "interface_energy_J_per_m2": -0.31, "interface_energy_with_no_reservoir_J_per_m2": 0.23, "values_are": "means over the cells", "cells_without_a_result": 0, "barrier_standard_error_eV": 0.27, "barrier_standard_error_is": "from the 0.27 eV by which such a contact's cells usually scatter", "chemical_potentials_against_the_elements_eV": {"Zn": -1.64, "O": -1.64, "Ta": -0.18, "V": -0.09}, "cells": [{"contact_face": "(100)", "contact_strains_percent": [4.1, -3.2], "area_angstrom2": 50.8, "formula": "O56Ta17V32Zn54", "electron_barrier_eV": -0.19, "hole_barrier_eV": 2.69, "interface_energy_J_per_m2": -0.31, "k_mesh": [6, 4, 1], "largest_force_eV_per_angstrom": 0.062, "relaxation_settled": true, "thickest_mixed_layer_angstrom": 0.5, "contact_atoms": 49, "contact_atoms_over_3.6_angstrom_from_the_semiconductors": 28, "structure_from_the_learned_potential": {"lattice_angstrom": [[0.0, 5.226, 0.0], [-9.716, 0.0, 0.0], [-4.628, 0.492, 39.926]], "species": ["V", "V", "V", "V", "Ta", "Ta", "V", "V", "V", "V", "Ta", "Ta", "O", "O", "O", "Zn", "Zn", "Zn", "O", "O", "Zn", "Zn", "O", "O", "Zn", "O", "Zn", "O", "O", "Zn", "Zn", "O", "Zn", "O", "Zn", "O", "Zn", "O", "O", "O", "Zn", "Zn", "Zn", "Zn", "O", "Zn", "O", "Zn", "O", "Zn", "O", "Zn", "O", "Zn", "O", "Zn", "O", "Zn", "O", "Zn", "O", "Zn", "O", "Zn", "O", "Zn", "O", "Zn", "O", "Zn", "O", "Zn", "O", "Zn", "O", "Zn", "O", "Zn", "O", "Zn", "O", "Zn", "O", "Zn", "O", "Zn", "O", "Zn", "O", "Zn", "O", "Zn", "Zn", "Zn", "O", "O", "O", "Zn", "O", "Zn", "Zn", "O", "O", "Zn", "O", "Zn", "Zn", "O", "O", "Zn", "O", "O", "Zn", "Zn", "O", "Zn", "Zn", "O", "O", "O", "O", "Ta", "Zn", "V", "V", "V", "V", "Ta", "Ta", "V", "V", "V", "V", "Ta", "Ta", "V", "V", "V", "V", "Ta", "Ta", "V", "V", "V", "V", "Ta", "Ta", "V", "V", "V", "V", "Ta", "Ta", "V", "V", "V", "V", "Ta", "Ta"], "cartesian_positions_angstrom": [[-6.342, 0.152, -15.811], [-3.836, 0.092, -15.769], [-8.735, 0.195, -15.725], [-1.437, 0.147, -15.713], [-5.067, 2.618, -15.001], [-0.212, 2.778, -14.693], [-7.559, 4.094, -14.01], [-2.679, 1.42, -13.92], [-7.368, 1.512, -13.868], [-2.707, 4.046, -13.871], [-5.122, 5.061, -13.361], [-0.183, 0.198, -13.212], [-6.055, 3.198, -13.157], [-7.993, 0.178, -12.455], [-2.047, 0.136, -12.445], [-8.855, 2.795, -12.133], [-1.563, 2.731, -12.043], [-4.228, 2.632, -12.031], [-4.953, 0.823, -11.768], [-8.136, 3.148, -10.356], [-8.063, 5.131, -10.337], [-1.685, 5.157, -10.246], [-4.805, 3.222, -10.231], [-1.608, 3.188, -10.168], [-4.865, 5.16, -10.032], [-9.716, 0.552, -9.46], [-6.48, 2.55, -9.423], [-6.56, 0.577, -9.322], [-3.205, 0.598, -9.268], [-9.684, 2.526, -9.274], [-3.239, 2.565, -9.222], [-6.485, 3.197, -7.547], [-9.712, 5.194, -7.496], [-9.703, 3.216, -7.473], [-6.507, 5.174, -7.428], [-3.238, 3.222, -7.408], [-3.23, 5.193, -7.366], [-1.584, 0.616, -6.547], [-4.883, 0.608, -6.544], [-8.122, 0.61, -6.552], [-4.896, 2.59, -6.527], [-8.074, 2.589, -6.53], [-1.598, 2.593, -6.501], [-4.861, -0.002, -4.644], [-4.862, 3.244, -4.685], [-1.614, 0.004, -4.647], [-1.617, 3.253, -4.669], [-8.101, 0.001, -4.653], [-8.093, 3.245, -4.691], [-6.478, 2.62, -3.74], [-6.478, 0.64, -3.74], [-3.239, 2.62, -3.74], [-3.239, 0.64, -3.74], [0.0, 2.62, -3.74], [0.0, 0.64, -3.74], [-3.239, 0.008, -1.87], [-3.239, 3.253, -1.87], [0.0, 0.008, -1.87], [0.0, 3.253, -1.87], [-6.478, 0.008, -1.87], [-6.478, 3.253, -1.87], [-4.858, 2.62, -0.935], [-4.858, 0.64, -0.935], [-1.619, 2.62, -0.935], [-1.619, 0.64, -0.935], [-8.097, 2.62, -0.935], [-8.097, 0.64, -0.935], [-1.619, 0.008, 0.935], [-1.619, 3.253, 0.935], [-8.097, 0.008, 0.935], [-8.097, 3.253, 0.935], [-4.858, 0.008, 0.935], [-4.858, 3.253, 0.935], [-3.239, 2.62, 1.87], [-3.239, 0.64, 1.87], [0.0, 2.62, 1.87], [0.0, 0.64, 1.87], [-6.478, 2.62, 1.87], [-6.478, 0.64, 1.87], [0.0, 0.008, 3.74], [0.0, 3.253, 3.74], [-6.478, 0.008, 3.74], [-6.478, 3.253, 3.74], [-3.239, 0.008, 3.74], [-3.239, 3.253, 3.74], [-1.62, 2.612, 4.638], [-1.623, 0.634, 4.687], [-8.096, 2.612, 4.638], [-8.093, 0.634, 4.687], [-4.858, 2.62, 4.66], [-4.858, 0.638, 4.685], [-4.857, 5.201, 6.513], [-8.08, 5.214, 6.532], [-1.633, 5.215, 6.533], [-8.081, 3.237, 6.524], [-1.631, 3.237, 6.524], [-4.856, 3.221, 6.573], [-9.714, 2.588, 7.386], [-9.715, 0.613, 7.449], [-3.216, 2.586, 7.445], [-6.496, 2.586, 7.446], [-3.265, 0.605, 7.51], [-6.449, 0.605, 7.511], [-9.711, 5.166, 9.28], [0.002, 3.209, 9.254], [-6.401, 5.186, 9.337], [-3.308, 5.185, 9.337], [-3.166, 3.198, 9.369], [-6.544, 3.199, 9.371], [-4.855, 2.608, 10.08], [-1.637, 0.567, 10.188], [-8.07, 0.567, 10.192], [-1.516, 2.527, 10.281], [-8.194, 2.528, 10.283], [-4.853, 0.609, 10.533], [-2.035, 4.97, 11.882], [-7.67, 4.969, 11.885], [-9.698, 2.53, 11.901], [-4.85, 3.041, 12.008], [-2.822, 1.68, 12.651], [-6.866, 1.674, 12.662], [-4.845, 0.991, 12.683], [-9.709, 0.344, 13.251], [-1.183, 3.026, 13.36], [-8.515, 3.019, 13.362], [-3.597, 3.356, 13.457], [-6.097, 3.354, 13.458], [-2.464, 0.646, 14.484], [-7.23, 0.644, 14.489], [-4.846, 4.63, 15.254], [-9.705, 1.899, 15.34], [-9.708, 4.416, 15.386], [-4.847, 2.028, 15.37], [-7.278, 3.239, 16.164], [-2.42, 3.24, 16.161], [-3.639, 0.634, 17.087], [-8.494, 0.607, 17.097], [-6.059, 0.634, 17.087], [-1.206, 0.608, 17.096], [-4.85, 3.262, 17.974], [-9.707, 3.229, 17.992], [-2.426, 1.942, 18.86], [-7.276, 1.939, 18.862], [-2.426, 4.55, 18.859], [-7.275, 4.547, 18.861], [-4.851, 0.639, 19.741], [-9.707, 0.626, 19.741], [-1.213, 3.242, 20.63], [-6.056, 3.248, 20.642], [-3.646, 3.252, 20.639], [-8.485, 3.238, 20.636], [-2.438, 0.64, 21.527], [-7.261, 0.626, 21.537], [-9.706, 4.523, 22.388], [-4.856, 4.548, 22.448], [-9.697, 1.916, 22.364], [-4.849, 1.966, 22.451], [-2.441, 3.265, 23.302], [-7.244, 3.239, 23.317]]}, "structure_relaxed_in_r2scan": {"lattice_angstrom": [[0.0, 5.226, 0.0], [-9.716, 0.0, 0.0], [-4.608, 0.504, 39.924]], "species": ["V", "V", "V", "V", "Ta", "Ta", "V", "V", "V", "V", "Ta", "Ta", "O", "O", "O", "Zn", "Zn", "Zn", "O", "O", "Zn", "Zn", "O", "O", "Zn", "O", "Zn", "O", "O", "Zn", "Zn", "O", "Zn", "O", "Zn", "O", "Zn", "O", "O", "O", "Zn", "Zn", "Zn", "Zn", "O", "Zn", "O", "Zn", "O", "Zn", "O", "Zn", "O", "Zn", "O", "Zn", "O", "Zn", "O", "Zn", "O", "Zn", "O", "Zn", "O", "Zn", "O", "Zn", "O", "Zn", "O", "Zn", "O", "Zn", "O", "Zn", "O", "Zn", "O", "Zn", "O", "Zn", "O", "Zn", "O", "Zn", "O", "Zn", "O", "Zn", "O", "Zn", "Zn", "Zn", "O", "O", "O", "Zn", "O", "Zn", "Zn", "O", "O", "Zn", "O", "Zn", "Zn", "O", "O", "Zn", "O", "O", "Zn", "Zn", "O", "Zn", "Zn", "O", "O", "O", "O", "Ta", "Zn", "V", "V", "V", "V", "Ta", "Ta", "V", "V", "V", "V", "Ta", "Ta", "V", "V", "V", "V", "Ta", "Ta", "V", "V", "V", "V", "Ta", "Ta", "V", "V", "V", "V", "Ta", "Ta", "V", "V", "V", "V", "Ta", "Ta"], "cartesian_positions_angstrom": [[-6.354, 0.143, -15.835], [-3.855, 0.106, -15.778], [-8.766, 0.185, -15.726], [-1.459, 0.151, -15.705], [-5.093, 2.659, -15.011], [-0.25, 2.761, -14.697], [-7.583, 4.058, -14.049], [-2.662, 1.442, -13.925], [-7.427, 1.435, -13.975], [-2.742, 4.042, -13.876], [-5.146, 5.102, -13.332], [-0.218, 0.165, -13.229], [-6.078, 3.292, -13.141], [-8.047, 0.192, -12.432], [-2.034, 0.17, -12.388], [-8.797, 2.748, -12.16], [-1.548, 2.772, -12.042], [-4.198, 2.702, -12.054], [-4.891, 0.894, -11.768], [-8.13, 3.164, -10.385], [-8.066, 5.156, -10.371], [-1.685, 5.203, -10.271], [-4.798, 3.273, -10.228], [-1.601, 3.234, -10.16], [-4.85, 5.208, -10.053], [-9.709, 0.577, -9.461], [-6.47, 2.577, -9.45], [-6.562, 0.603, -9.34], [-3.194, 0.641, -9.259], [-9.677, 2.555, -9.294], [-3.232, 2.61, -9.232], [-6.485, 3.215, -7.551], [-9.709, 5.211, -7.523], [-9.698, 3.232, -7.474], [-6.508, 5.193, -7.46], [-3.235, 3.245, -7.395], [-3.224, 5.216, -7.381], [-1.576, 0.63, -6.542], [-4.885, 0.623, -6.547], [-8.118, 0.621, -6.552], [-4.896, 2.606, -6.538], [-8.072, 2.6, -6.542], [-1.592, 2.607, -6.511], [-4.862, 0.003, -4.661], [-4.863, 3.248, -4.679], [-1.613, 0.006, -4.659], [-1.616, 3.255, -4.662], [-8.101, 0.004, -4.668], [-8.094, 3.247, -4.685], [-6.478, 2.62, -3.74], [-6.478, 0.64, -3.74], [-3.239, 2.62, -3.74], [-3.239, 0.64, -3.74], [0.0, 2.62, -3.74], [0.0, 0.64, -3.74], [-3.239, 0.008, -1.87], [-3.239, 3.253, -1.87], [0.0, 0.008, -1.87], [0.0, 3.253, -1.87], [-6.478, 0.008, -1.87], [-6.478, 3.253, -1.87], [-4.858, 2.62, -0.935], [-4.858, 0.64, -0.935], [-1.619, 2.62, -0.935], [-1.619, 0.64, -0.935], [-8.097, 2.62, -0.935], [-8.097, 0.64, -0.935], [-1.619, 0.008, 0.935], [-1.619, 3.253, 0.935], [-8.097, 0.008, 0.935], [-8.097, 3.253, 0.935], [-4.858, 0.008, 0.935], [-4.858, 3.253, 0.935], [-3.239, 2.62, 1.87], [-3.239, 0.64, 1.87], [0.0, 2.62, 1.87], [0.0, 0.64, 1.87], [-6.478, 2.62, 1.87], [-6.478, 0.64, 1.87], [0.0, 0.008, 3.74], [0.0, 3.253, 3.74], [-6.478, 0.008, 3.74], [-6.478, 3.253, 3.74], [-3.239, 0.008, 3.74], [-3.239, 3.253, 3.74], [-1.619, 2.614, 4.658], [-1.622, 0.635, 4.681], [-8.098, 2.614, 4.658], [-8.094, 0.635, 4.681], [-4.858, 2.621, 4.672], [-4.858, 0.639, 4.672], [-4.857, 5.207, 6.516], [-8.086, 5.222, 6.545], [-1.627, 5.223, 6.545], [-8.094, 3.244, 6.529], [-1.619, 3.244, 6.529], [-4.857, 3.227, 6.565], [-9.715, 2.605, 7.448], [-9.714, 0.627, 7.458], [-3.212, 2.596, 7.46], [-6.502, 2.596, 7.461], [-3.264, 0.614, 7.495], [-6.449, 0.614, 7.496], [-9.713, 5.198, 9.314], [0.002, 3.236, 9.309], [-6.395, 5.196, 9.341], [-3.314, 5.198, 9.341], [-3.167, 3.213, 9.356], [-6.546, 3.211, 9.358], [-4.856, 2.597, 10.066], [-1.656, 0.602, 10.191], [-8.053, 0.598, 10.193], [-1.53, 2.562, 10.356], [-8.184, 2.558, 10.356], [-4.855, 0.602, 10.526], [-2.057, 4.935, 11.85], [-7.642, 4.936, 11.853], [-9.706, 2.35, 11.956], [-4.851, 3.008, 11.959], [-2.801, 1.669, 12.661], [-6.9, 1.67, 12.663], [-4.852, 1.016, 12.705], [-9.708, 0.494, 13.163], [-1.234, 3.004, 13.372], [-8.463, 3.002, 13.374], [-3.615, 3.332, 13.458], [-6.086, 3.334, 13.46], [-2.473, 0.66, 14.487], [-7.227, 0.662, 14.491], [-4.849, 4.632, 15.228], [-9.708, 1.974, 15.35], [-9.708, 4.45, 15.296], [-4.85, 2.062, 15.337], [-7.265, 3.259, 16.145], [-2.434, 3.258, 16.14], [-3.648, 0.659, 17.074], [-8.489, 0.624, 17.07], [-6.052, 0.66, 17.08], [-1.208, 0.624, 17.066], [-4.85, 3.278, 17.958], [-9.706, 3.252, 17.957], [-2.42, 1.971, 18.839], [-7.276, 1.97, 18.849], [-2.417, 4.563, 18.834], [-7.279, 4.563, 18.844], [-4.85, 0.657, 19.752], [-9.704, 0.642, 19.724], [-1.212, 3.26, 20.609], [-6.064, 3.268, 20.645], [-3.635, 3.272, 20.638], [-8.481, 3.255, 20.621], [-2.433, 0.653, 21.495], [-7.264, 0.645, 21.522], [-9.702, 4.553, 22.377], [-4.858, 4.566, 22.445], [-9.697, 1.946, 22.364], [-4.854, 1.979, 22.441], [-2.434, 3.262, 23.309], [-7.259, 3.246, 23.343]]}}], "notes_on_the_results": {"notes": ["in cell 1 one or more of the contact's atoms have at least four O neighbours, as in their oxide, which the mixed layer's thickness can miss; the barrier is that of this reacted interface", "at electron barriers under 0.37 eV the Fermi level is inside r²SCAN's own conduction band, whose electrons may hold the barrier up", "a negative interface energy may mean that the two crystals gain by reacting, or may come from where a free chemical potential was put in its range. The barrier is that of the arrangements found, and another search could give a different one", "the search could add or remove atoms at the chemical potentials given, as if from a reservoir, and the interface energy includes what that gained; had the two crystals been their only source, with pure elements left over, the same cells would give 0.23 J/m², or less if those elements reacted in turn"]}, "run_times": ["structure search with the learned potential PET-MAD (159 atoms): 819 s on 16 vCPUs (AMD EPYC).", "r²SCAN relaxation in our DFT code (159 atoms): 533 s on 16 vCPUs (AMD EPYC).", "r²SCAN single point in our DFT code (159 atoms): 1,014 s on 16 vCPUs (AMD EPYC)."]}